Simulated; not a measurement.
{"material": "amorphous SiO₂/largely crystalline HfO₂ with an oxide layer of 75% V and 25% Sc", "family": "dipole layers between amorphous silica and largely crystalline hafnia", "design": {"dopant": "V", "codopant": "Sc", "share": 25}, "added_cations_1e14_per_cm2": {"Sc": 1.81, "V": 5.44}, "method": "Learned potentials made this structure. NEP89 quenched the two films, and PET-MAD relaxed them, and then, with every mass set to 25 u, melted the middle of the stack at 5000 K, held it at 3200 K for 4.5 ps, cooled it to 1400 K in 9 ps and then to 100 K, and relaxed it. r²SCAN at 500 eV (PAW, Γ point, dipole correction) then relaxed it for up to 12 steps, towards 0.12 eV/Å. Atoms tagged 0 stayed where the potentials put them, and those tagged 2 moved as one body. The undoped stacks' and crystalline oxides' values were calculated beforehand in the DFT code, with the same PAW files. A threshold shift is the vacuum step of a blank, which is the same stack with a layer of HfO₂, less this stack's.", "check_against_measurements": "This method missed its check: for six elements, differences between mean shifts were 0.32 V off, where 0.25 was allowed and predicting no change gives 0.44. That supports a large change's direction, and not its size. The other quantities are unchecked. Measured with Sc alone, in other stacks: −0.05 V for a whole film of its oxide, with fixed charge taken out (Adachi et al., ECS Transactions 11(4), 157, 2007). No measured shift was compared for V.", "limits": "There is no silicon channel, gate metal or fixed charge, and the layer was put at the interface by hand. The potentials have no explicit long-range electrostatics. PET-MAD's energies favour large dipoles more than r²SCAN's do, so it probably exaggerates differences between layers. The slab's free faces can set its gap. The melt's height is fixed by an assumed volume for each oxide, which the added thickness mostly repeats.", "note": "This is one small glass. Its step scatters from glass to glass by 0.6 to 1.2 V, depending on the layer, so only the mean of many is a prediction. A state's shares are as the DFT code divides it among the atoms, and another division would give other shares.", "zero_of_the_shifts": "The blank only adds HfO₂ to HfO₂, which should shift nothing, yet its vacuum step lies 0.26 ± 0.05 V from that of the stack with no layer, for an unknown cause. So the zero of these shifts is unsure by about that much, and those from the blank were mostly more negative than the measured ones. This layer's mean shift is negative from the blank and positive from the stack with no layer, so the calculation doesn't show which way it moves a threshold.", "threshold_shift_of_all_cells_V": {"mean": -0.127, "standard_error": 0.072, "cells": 121, "mean_from_the_stack_with_no_layer": 0.141}, "r2SCAN": {"vacuum_step_hafnia_less_silica_eV": -0.026, "slab_gap_eV": 2.14, "highest_filled_state_shares": {"Si": 0.0, "O": 0.95, "Hf": 0.04, "V": 0.0, "Sc": 0.0}, "lowest_empty_state_shares": {"Si": 0.0, "O": 0.26, "Hf": 0.03, "V": 0.71, "Sc": 0.0}, "threshold_shift_V": -1.37, "largest_force_left_eV_per_angstrom": 0.072, "dopants": {"Sc": {"effective_coordination_number": 5.03, "oxygen_bond_angstrom": 2.102, "share_of_its_oxygens_on_Si": 0.27, "share_of_its_oxygens_on_Hf": 0.45}, "V": {"effective_coordination_number": 3.77, "oxygen_bond_angstrom": 1.713, "share_of_its_oxygens_on_Si": 0.0, "share_of_its_oxygens_on_Hf": 0.83}}, "Si_O_Si_bridges": 44, "oxygens_on_one_Si": 7, "O_O_bonds": 0}, "structure_from_the_learned_potentials": {"cell_angstrom": [10.5, 10.5, 30.0], "elements": "Si O O Si O O O O O O O O O O Si O O O O Si O Si O Si O O O Si O O Si O Si Si O O O O O Si O O Si Si Si Si Si O O O O O O Si Si O O O Si Si Si Si O O O O O O Si Si O O O O Hf O O Hf Hf O O Hf O O O O O Hf Hf O O Hf Hf O O Hf O O O O O Hf O O O Hf Hf Hf O O Hf O O O Hf O O O O O O O O Hf O Hf Hf Hf Hf O O O O O O O O Hf Hf Hf Hf O O O O V V O O O O V O Sc O O O O O O V O Sc O V O O O V O", "tags": "10011111001101001000000010101101100110010001010000011001001111001111100122122122222111111222112121112121222112121222112211221121211122121222111111111111111111111111111111", "positions_angstrom": [[5.336, 5.079, 10.078], [6.033, 1.217, 6.532], [3.886, 8.082, 8.848], [3.462, 3.111, 11.371], [0.41, 1.931, 11.982], [9.075, 6.896, 11.112], [10.464, 0.748, 9.608], [6.547, 4.085, 10.358], [4.447, 2.524, 8.259], [1.002, 2.716, 5.496], [8.308, 7.03, 17.829], [7.458, 1.917, 11.23], [8.086, 0.843, 8.218], [1.438, 7.923, 9.974], [3.244, 1.565, 8.788], [6.092, 9.52, 8.064], [0.458, 5.502, 12.663], [9.304, 9.105, 8.267], [6.905, 5.936, 6.261], [1.547, 9.244, 6.099], [5.449, 5.414, 8.511], [9.769, 4.477, 8.728], [0.288, 3.91, 7.628], [2.596, 6.413, 6.222], [7.515, 8.534, 12.302], [10.462, 9.365, 5.82], [8.461, 9.71, 10.433], [6.982, 0.121, 7.234], [2.529, 3.549, 12.538], [3.927, 4.328, 10.404], [2.14, 1.703, 6.11], [8.725, 4.344, 11.76], [5.457, 6.469, 12.739], [4.805, 9.402, 9.035], [7.857, 9.764, 6.166], [8.866, 3.272, 9.364], [5.202, 8.154, 12.975], [8.753, 5.523, 8.038], [1.642, 5.239, 5.624], [1.012, 1.069, 10.831], [5.622, 3.816, 6.36], [9.032, 7.354, 6.203], [8.516, 5.862, 6.474], [6.174, 1.747, 12.266], [4.952, 2.414, 6.708], [8.874, 8.48, 11.432], [9.152, 8.893, 6.632], [4.192, 6.049, 6.203], [2.104, 0.169, 5.558], [2.278, 7.878, 5.517], [9.487, 4.816, 5.613], [2.514, 2.015, 10.24], [1.858, 10.222, 11.142], [5.515, 5.344, 6.875], [2.284, 7.912, 8.6], [5.405, 9.374, 10.557], [2.138, 6.531, 7.777], [2.01, 1.713, 7.746], [9.11, 10.449, 9.154], [1.355, 8.69, 11.424], [9.886, 5.514, 11.446], [7.936, 3.369, 10.68], [3.814, 0.082, 8.626], [1.738, 9.137, 7.703], [0.053, 5.104, 10.005], [10.334, 8.896, 11.984], [5.505, 6.336, 11.099], [6.06, 0.187, 12.708], [6.071, 9.228, 12.034], [0.465, 4.179, 6.038], [3.65, 2.209, 5.761], [5.786, 7.12, 18.397], [7.179, 10.034, 24.438], [1.931, 3.023, 24.456], [6.57, 6.032, 16.719], [1.931, 10.028, 24.443], [4.374, 6.52, 24.504], [2.015, 8.053, 20.356], [5.803, 3.023, 22.964], [9.618, 3.027, 24.502], [7.178, 3.03, 24.432], [0.558, 10.028, 22.972], [9.62, 6.53, 24.495], [9.004, 8.876, 20.155], [8.958, 0.854, 19.276], [0.721, 3.038, 20.78], [0.239, 6.944, 16.362], [2.242, 6.246, 13.672], [7.339, 7.743, 19.799], [1.931, 6.53, 24.454], [4.374, 3.018, 24.499], [0.56, 3.03, 22.981], [7.618, 4.13, 14.258], [8.446, 3.4, 20.354], [9.944, 4.778, 22.686], [4.531, 0.317, 19.694], [1.967, 8.276, 22.492], [2.742, 7.548, 15.18], [2.898, 10.022, 16.267], [2.516, 7.654, 18.328], [7.215, 8.278, 22.487], [1.581, 8.452, 16.685], [9.942, 8.279, 22.68], [5.702, 10.238, 15.895], [1.97, 4.78, 22.499], [8.473, 8.278, 24.069], [3.223, 1.271, 24.077], [7.406, 1.568, 20.382], [0.567, 6.502, 20.776], [7.217, 4.786, 22.483], [5.573, 3.274, 17.661], [4.374, 10.02, 24.502], [7.272, 9.305, 18.144], [9.62, 10.028, 24.495], [8.47, 1.278, 24.066], [7.214, 1.279, 22.48], [4.481, 5.497, 16.697], [8.414, 5.587, 15.77], [9.942, 1.281, 22.682], [4.687, 1.271, 22.68], [1.072, 1.191, 18.899], [6.437, 4.004, 15.924], [4.692, 4.774, 22.689], [3.223, 8.27, 24.078], [0.68, 9.612, 15.145], [3.967, 6.182, 18.844], [8.47, 4.778, 24.069], [6.731, 4.702, 20.313], [5.804, 10.024, 22.969], [4.816, 4.393, 19.206], [0.662, 10.197, 20.824], [3.107, 10.251, 13.734], [1.967, 1.283, 22.492], [4.691, 8.272, 22.686], [6.014, 6.55, 20.831], [7.18, 6.529, 24.448], [6.151, 10.273, 20.724], [0.561, 6.529, 22.977], [5.809, 6.524, 22.974], [3.226, 4.771, 24.082], [10.022, 4.819, 20.237], [4.61, 9.582, 18.174], [3.266, 1.926, 20.018], [5.796, 7.764, 15.916], [2.182, 7.815, 12.454], [3.031, 4.494, 16.511], [1.649, 1.541, 20.365], [1.987, 4.702, 15.108], [4.733, 2.128, 11.583], [1.486, 1.814, 14.86], [3.739, 2.96, 16.767], [5.929, 9.152, 17.153], [7.032, 4.643, 18.244], [0.725, 3.175, 13.584], [9.412, 3.444, 14.283], [6.483, 2.724, 13.474], [2.35, 4.955, 17.951], [3.358, 6.715, 20.595], [4.092, 5.822, 13.282], [5.991, 2.916, 20.935], [10.009, 10.031, 19.461], [6.716, 5.827, 13.495], [4.292, 9.012, 14.816], [10.083, 4.96, 18.228], [1.963, 0.204, 14.912], [6.097, 1.655, 18.699], [8.4, 6.054, 20.224], [3.143, 9.714, 20.442], [9.482, 6.072, 17.058], [0.323, 9.2, 18.208]]}, "structure_after_r2SCAN": {"cell_angstrom": [10.5, 10.5, 30.0], "elements": "Si O O Si O O O O O O O O O O Si O O O O Si O Si O Si O O O Si O O Si O Si Si O O O O O Si O O Si Si Si Si Si O O O O O O Si Si O O O Si Si Si Si O O O O O O Si Si O O O O Hf O O Hf Hf O O Hf O O O O O Hf Hf O O Hf Hf O O Hf O O O O O Hf O O O Hf Hf Hf O O Hf O O O Hf O O O O O O O O Hf O Hf Hf Hf Hf O O O O O O O O Hf Hf Hf Hf O O O O V V O O O O V O Sc O O O O O O V O Sc O V O O O V O", "tags": "10011111001101001000000010101101100110010001010000011001001111001111100122122122222111111222112121112121222112121222112211221121211122121222111111111111111111111111111111", "positions_angstrom": [[5.278, 5.081, 10.07], [6.033, 1.217, 6.532], [3.886, 8.082, 8.848], [3.398, 3.113, 11.35], [0.356, 1.931, 11.953], [8.996, 6.913, 11.057], [10.443, 0.776, 9.569], [6.494, 4.102, 10.377], [4.447, 2.524, 8.259], [1.002, 2.716, 5.496], [8.022, 7.117, 17.674], [7.396, 1.914, 11.176], [8.086, 0.843, 8.218], [1.413, 7.913, 9.955], [3.244, 1.565, 8.788], [6.092, 9.52, 8.064], [0.362, 5.562, 12.633], [9.304, 9.105, 8.267], [6.905, 5.936, 6.261], [1.547, 9.244, 6.099], [5.449, 5.414, 8.511], [9.769, 4.477, 8.728], [0.288, 3.91, 7.628], [2.596, 6.413, 6.222], [7.488, 8.566, 12.307], [10.462, 9.365, 5.82], [8.453, 9.728, 10.429], [6.982, 0.121, 7.234], [2.464, 3.554, 12.514], [3.87, 4.324, 10.375], [2.14, 1.703, 6.11], [8.672, 4.357, 11.724], [5.332, 6.508, 12.697], [4.805, 9.402, 9.035], [7.857, 9.764, 6.166], [8.83, 3.286, 9.345], [5.122, 8.187, 12.913], [8.753, 5.523, 8.038], [1.642, 5.239, 5.624], [0.978, 1.088, 10.801], [5.622, 3.816, 6.36], [9.032, 7.354, 6.203], [8.516, 5.862, 6.474], [6.106, 1.752, 12.208], [4.952, 2.414, 6.708], [8.838, 8.491, 11.423], [9.152, 8.893, 6.632], [4.192, 6.049, 6.203], [2.104, 0.169, 5.558], [2.278, 7.878, 5.517], [9.487, 4.816, 5.613], [2.471, 2.023, 10.217], [1.809, 10.228, 11.08], [5.515, 5.344, 6.875], [2.284, 7.912, 8.6], [5.412, 9.393, 10.541], [2.138, 6.531, 7.777], [2.01, 1.713, 7.746], [9.104, 10.453, 9.148], [1.329, 8.699, 11.392], [9.811, 5.541, 11.41], [7.886, 3.374, 10.653], [3.814, 0.082, 8.626], [1.738, 9.137, 7.703], [0.032, 5.112, 10.004], [10.31, 8.865, 11.971], [5.394, 6.361, 11.06], [5.998, 0.206, 12.69], [6.042, 9.246, 12.029], [0.465, 4.179, 6.038], [3.65, 2.209, 5.761], [5.496, 7.266, 18.212], [6.727, 10.088, 24.24], [1.479, 3.077, 24.257], [6.294, 6.09, 16.564], [1.479, 10.082, 24.245], [3.923, 6.574, 24.306], [1.55, 8.144, 20.122], [5.352, 3.078, 22.766], [9.167, 3.081, 24.303], [6.727, 3.085, 24.233], [0.106, 10.083, 22.773], [9.168, 6.584, 24.297], [8.599, 8.97, 20.019], [8.58, 0.912, 19.063], [0.286, 3.072, 20.586], [-0.015, 7.009, 16.232], [2.12, 6.277, 13.637], [6.953, 7.814, 19.702], [1.479, 6.584, 24.256], [3.923, 3.072, 24.301], [0.109, 3.084, 22.782], [7.491, 4.171, 14.19], [8.046, 3.44, 20.18], [9.492, 4.832, 22.488], [4.112, 0.437, 19.537], [1.515, 8.33, 22.294], [2.52, 7.59, 15.126], [2.635, 10.083, 16.212], [2.321, 7.707, 18.174], [6.764, 8.332, 22.288], [1.323, 8.5, 16.599], [9.49, 8.334, 22.482], [5.391, 10.229, 15.78], [1.518, 4.835, 22.3], [8.022, 8.333, 23.87], [2.771, 1.325, 23.879], [7.017, 1.61, 20.196], [0.137, 6.578, 20.576], [6.765, 4.84, 22.284], [5.259, 3.349, 17.476], [3.922, 10.075, 24.304], [6.963, 9.38, 18.036], [9.168, 10.083, 24.296], [8.018, 1.332, 23.868], [6.762, 1.333, 22.282], [4.224, 5.484, 16.611], [8.169, 5.636, 15.651], [9.491, 1.336, 22.484], [4.235, 1.326, 22.482], [0.671, 1.184, 18.717], [6.196, 4.041, 15.768], [4.241, 4.829, 22.491], [2.771, 8.324, 23.879], [0.435, 9.68, 15.061], [3.722, 6.288, 18.86], [8.019, 4.832, 23.871], [6.344, 4.731, 20.15], [5.353, 10.078, 22.771], [4.492, 4.442, 19.061], [0.198, 10.271, 20.668], [2.85, 10.33, 13.673], [1.515, 1.337, 22.294], [4.239, 8.326, 22.488], [5.499, 6.58, 20.575], [6.728, 6.584, 24.25], [5.705, 10.327, 20.556], [0.109, 6.583, 22.779], [5.358, 6.579, 22.776], [2.774, 4.826, 23.884], [9.627, 4.864, 20.097], [4.298, 9.634, 18.084], [2.841, 2.06, 19.815], [5.473, 7.789, 15.774], [2.187, 7.854, 12.416], [2.735, 4.554, 16.488], [1.261, 1.583, 20.178], [1.746, 4.754, 15.037], [4.664, 2.109, 11.514], [1.273, 1.895, 14.88], [3.392, 2.993, 16.725], [5.613, 9.164, 17.083], [6.684, 4.746, 18.094], [0.604, 3.228, 13.556], [9.29, 3.496, 14.245], [6.386, 2.752, 13.394], [2.06, 5.061, 17.908], [2.893, 6.834, 20.502], [3.982, 5.868, 13.275], [5.586, 2.936, 20.744], [9.62, 10.089, 19.291], [6.605, 5.874, 13.425], [4.056, 9.045, 14.7], [9.744, 5.022, 18.096], [1.726, 0.276, 14.874], [5.732, 1.716, 18.519], [7.982, 6.129, 20.095], [2.63, 9.894, 20.206], [9.208, 6.162, 16.935], [0.104, 9.096, 18.222]]}, "run_times": ["melt and quench of 2 cells with the learned potential PET-MAD, 64 runs (170 atoms): 3,135 to 6,532 s each on 4 vCPUs (AMD EPYC).", "r²SCAN relaxation, 127 runs (170 atoms): 95 to 1,466 s each on 16 vCPUs (AMD EPYC, Intel Xeon).", "HSE06 single point, 4 runs (170 atoms): 606 to 835 s each on 16 vCPUs (AMD EPYC)."]}